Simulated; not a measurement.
{"formula": "Li4CdO3", "space_group": "R-3m", "property": "refractive index and optical absorption", "method": {"name": "r²SCAN by independent particles, moved to HSE06's gap, without excitons, local fields, phonons or spin–orbit coupling", "program": "dft", "known_error": "In our tests on 54 crystals with direct gaps over 1.2 eV, it missed the refractive index measured below the gap by 3% on average, while Abbe numbers were about a quarter too high, and absorption near the edge was often only half the measured."}, "notes": ["The remaining notes are on the crystal's structure and ground state.", "The gap in r²SCAN is typically 20 to 30% too narrow, by our tests."], "structure": {"cell": {"a": 3.265, "c": 24.193}, "sites": [["Li", "6c", 0, 0, 0.1933], ["Li", "6c", 0, 0, 0.4177], ["Cd", "3a", 0, 0, 0], ["O", "3b", 0, 0, 0.5], ["O", "6c", 0, 0, 0.2744]], "relaxed_in": "r²SCAN", "starting_structure": "a calculated one from the Open Quantum Materials Database"}, "values": {"refractive_index_at_long_wavelengths": 1.81, "electronic_permittivity": 3.27, "refractive_index_at_589_nm": 1.84, "refractive_index_at_589_nm_by_polarisation": {"across c": 1.83, "along c": 1.86}, "birefringence_at_long_wavelengths": 0.023, "birefringence_at_589_nm": 0.026, "abbe_number": 32, "onset_of_direct_absorption_at_1_per_μm_eV": 4.49, "onset_above_band_gap_eV": 0.35, "onset_of_direct_absorption_at_10_per_μm_eV": 4.94, "direct_absorption_at_589_nm_per_μm": 0, "efficiency_of_an_ideal_solar_cell_0.5_μm_thick_by_direct_absorption_percent": 0.0}, "ground_state": {"method": "r²SCAN", "program": "dft", "energy_above_hull_meV_per_atom": 1, "magnetic_order": "none"}, "notes_on_the_results": {"notes": ["Every transition is moved up by 0.98 eV, which makes the least direct gap 4.22 eV, as in HSE06. The band gap in HSE06 is 4.13 eV, and without phonons nothing is absorbed between the two.", "The transition across r²SCAN's least direct gap, at Γ, is forbidden or nearly so: its Kane energy 2|p|²/m is under 0.01 eV. The first transition at that point whose mean Kane energy is 1 eV or more lies 0.29 eV higher.", "The polarisations' onsets lie close together: their spread, from where one reaches 1 per μm to where all do, is 0.02 eV.", "Up to 11 eV, the mean ε₂, smoothed by 0.1 eV, has peaks of 2.3 at 7.9 eV and 3.9 at 9.7 eV.", "The onsets share the error of HSE06's gap. In our tests on crystals other than halides to which it gave 4 to 6 eV, HSE06 missed 14 measured band gaps by 0.4 eV on average, nearly always too narrow, and 28 edges of absorption by as much, either way."]}, "run_times": {"this_property": ["HSE06 single point with band energies (8 atoms, 100 k-points, bands at 2 k-points): 8 s on 16 vCPUs (Intel Xeon Platinum 8488C).", "r²SCAN single point with independent-particle optics (8 atoms, 338 k-points, 169-point k-mesh for the optics, 45 bands, k·p interpolation between the k-points): 21 s on 4 vCPUs (Intel Xeon).", "r²SCAN single point with independent-particle optics (8 atoms, 338 k-points, 1 k-point for the optics, 12 empty bands): 9 s on 4 vCPUs (Intel Xeon).", "Together these used 4.1 vCPU-minutes."]}}